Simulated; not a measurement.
{"formula": "Ba2WO3F4", "space_group": "Cc", "property": "surface energy and band edges", "of": {"face": "(1 0 0)", "terminations": ["O, with BaF at 0.53 Å beneath it as cut", "F, with Ba at 0.18 Å beneath it as cut"]}, "method": {"name": "r²SCAN on a slab", "program": "dft"}, "notes": ["The cut breaks 11.8 Ba–F (2.62 to 3.01 Å) and 8.8 Ba–O (2.85 to 3.07 Å) bonds per nm², for the two new faces together.", "The slab's two sides differ, so its energy and stress are their means, and any pair of numbers is in the order of the terminations.", "The slab is bare and stoichiometric. A learned potential (PET-OMat) chose its cut.", "The values leave out spin–orbit coupling.", "The remaining notes are on the crystal's structure and ground state.", "In a wide-gap oxide of Ti, V, Nb, Ta, Mo or W, the gap in r²SCAN is typically 0 to 15% below the measured edge of absorption, by our tests.", "With spin–orbit coupling a gap in r²SCAN is usually too narrow, so it needn't be nearer the real one than the gap without."], "caution": "Some of these results are doubtful; see the notes after them.", "values": {"mean_surface_energy_J_per_m2": null, "ionisation_energy_eV": null, "electron_affinity_eV": null}, "structure": {"cell": {"a": 11.481, "b": 9.438, "c": 7.186, "beta": 126.06}, "sites": [["Ba", "4a", 0, 0.1181, 0], ["Ba", "4a", 0.2076, 0.3246, 0.6716], ["W", "4a", 0.3827, 0.031, 0.5483], ["O", "4a", 0.0583, 0.4077, 0.1783], ["O", "4a", 0.2833, 0.1835, 0.3929], ["O", "4a", 0.3674, 0.0607, 0.7919], ["F", "4a", 0.0022, 0.1507, 0.3785], ["F", "4a", 0.1886, 0.0834, 0.893], ["F", "4a", 0.32, 0.4628, 0.0567], ["F", "4a", 0.4619, 0.1664, 0.1905]], "relaxed_in": "r²SCAN", "starting_structure": "a calculated one from the Materials Project", "slab": {"atoms": 100, "thickness_A": 23.2, "surface_cell": {"a": 7.19, "b": 9.44, "gamma": 90.0}}}, "ground_state": {"method": "r²SCAN", "program": "dft", "energy_above_hull_meV_per_atom": 0, "magnetic_order": "none"}, "notes_on_the_results": {"notes": ["As cut, the slab has an electric field inside, from a polar cut or from charge that passes between its sides, and it wasn't relaxed. Another termination of this face needn't have one. Such a field tilts a slab's levels, and makes its energy depend on its thickness. So its figures are unreliable, and none is given as a value."], "on_the_method": {"known_error": "None applies, since it gives no value."}}, "run_times": {"this_property": ["The learned potential PET-OMat, first guess at the structure, which DFT may not use (20 atoms): 11 s on 4 vCPUs (Intel Xeon).", "The learned potential PET-OMat, screening and relaxations of candidate slabs, 5 runs (at most 128 atoms): from 2.8 min (1 face) to 10 min (12 faces) on 16 vCPUs, summing to 29 min.", "r²SCAN relaxation in a fixed cell, 2 runs (6 k-points, cell with vacuum): 50 s (60 atoms, 7 steps) and 2.1 min (100 atoms, 9 steps) on 16 vCPUs (AMD EPYC).", "r²SCAN single point, 9 runs: from 26 s (60 atoms, 4 k-points, cell with vacuum) to 7.2 min (100 atoms, 48 k-points, cell with vacuum) on 16 vCPUs (AMD EPYC), summing to 15 min.", "r²SCAN single point, 5 runs (20 atoms): from 13 s to 31 s (both of those: 45 k-points) on 4 vCPUs, summing to 1.7 min.", "r²SCAN single point with band energies (100 atoms, 9 k-points, bands at 17 k-points, cell with vacuum): 3.0 min on 16 vCPUs (AMD EPYC).", "r²SCAN single point with band energies, 2 runs (20 atoms, bands at 1 k-point): 16 s (3×3×3 k-mesh) and 20 s (18 k-points) on 4 vCPUs (AMD EPYC).", "HSE06 single point with band energies (20 atoms, 18 k-points, bands at 2 k-points): 47 s on 16 vCPUs (AMD EPYC).", "HSE06 single point (60 atoms, 4 k-points, cell with vacuum): 28 min on 16 vCPUs (AMD EPYC).", "Together these used 21 vCPU-hours.", "These runs were for 5 cuts of its faces together."]}}